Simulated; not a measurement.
{"formula": "Tl6SeS2", "space_group": "P31m", "property": "effective masses", "method": {"name": "r²SCAN+rVV10 without spin–orbit coupling or phonons, as the bare bands' conductivity masses, averaged over each edge's carriers at 300 K", "program": "The DFT code and BoltzTraP2 26.3.1", "known_error": "Without spin–orbit coupling, masses in compounds of Tl, Pb, Bi, Po or At can be far off, and in our tests on two lead chalcogenides were about four times the measured ones or more."}, "notes": ["A carrier's mass is the harmonic mean over directions.", "The distance to the next band is the least at one k-point, among the states within 0.1 eV of the edge.", "Spin–orbit coupling on its heavy atoms can change the masses markedly.", "Coordinates of k are in the reciprocal axes of the conventional cell.", "The remaining notes are on the crystal's structure and ground state.", "The gap in r²SCAN+rVV10 is typically 20 to 30% too narrow, by our tests.", "With spin–orbit coupling a gap in r²SCAN+rVV10 is usually too narrow, so it needn't be nearer the real one than the gap without."], "caution": "Some of these results are doubtful; see the notes after them.", "values": {"electron_mass_mₑ": 0.51, "electron_masses_by_direction_mₑ": {"in the ab plane": 0.47, "along c": 0.62}, "electron_density_of_states_mass_mₑ": 2.3, "effective_density_of_conduction_states_at_300_K_per_cm3": 8.8e+19, "conduction_bottom_at": "near k = (0.57, −0.15, 0.15)", "distance_to_the_next_conduction_band_eV": 0.44, "hole_mass_mₑ": 0.76, "hole_masses_by_direction_mₑ": {"in the ab plane": 1.4, "along c": 0.41}, "hole_density_of_states_mass_mₑ": 2.1, "effective_density_of_valence_states_at_300_K_per_cm3": 7.8e+19, "valence_top_at": "near k = (0, 0, 0.22)", "distance_to_the_next_valence_band_eV": 0.0}, "structure": {"cell": {"a": 7.103, "c": 6.068}, "sites": [["Tl", "3c", 0.2884, 0, 0], ["Tl", "3c", 0.6056, 0, 0.451], ["Se", "1a", 0, 0, 0.6058], ["S", "2b", "1/3", "2/3", 0.7739]], "relaxed_in": "r²SCAN+rVV10", "starting_structure": "a calculated one, made by putting other elements into a structure from the Materials Project or the Crystallography Open Database and relaxing it with the learned potential PET-OMat"}, "ground_state": {"method": "r²SCAN+rVV10", "program": "dft", "energy_above_hull_meV_per_atom": 0, "magnetic_order": "none"}, "notes_on_the_results": {"notes": ["HSE06 puts the valence top near k = (0.67, −0.33, 0.33), so the holes' masses may differ from these.", "The remaining notes are on the crystal's structure and ground state.", "The crystal's relaxation moved far from the starting structure."]}, "run_times": {"this_property": ["r²SCAN+rVV10 single point with band energies, 2 runs (9 atoms, 4×4×4 k-mesh): 12 s (bands at 1 k-point) and 13 s (bands at 37 k-points) on 4 vCPUs (Intel Xeon).", "r²SCAN+rVV10 single point with band energies, 5 runs (9 atoms, 4×4×4 k-mesh): from 9 s (bands at 215 k-points) to 24 s (bands at 320 k-points) on 16 vCPUs (AMD EPYC), summing to 70 s.", "BoltzTraP2, band interpolation and Boltzmann transport (9 atoms, 6 bands, 722 irreducible k-points): 34 s on 4 vCPUs (AMD EPYC).", "Together these used 23 vCPU-minutes."]}}